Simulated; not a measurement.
{"title": "HF splitting its H–F bond, from starts over Ga and O, on bare amorphous InGaZnO₄", "sort": "an etchant's dissociation", "process": "chemical etching, by neutral molecules or atoms in a vacuum, with no ions, light or solvent", "equation": "the surface + HF(g) → F (on 1 Ga) + H (on 1 O)", "notation": "A star marks an atom that is bound to the rest of the solid, a dot a dangling bond, and (g) one molecule or atom in the gas.", "surface": "bare amorphous InGaZnO₄.", "molecules": ["HF, hydrogen fluoride"], "series": [{"series": "A molecule parts over two of the surface's atoms (the proton's relay: none; the surface: bare amorphous InGaZnO₄; the atoms to which its halves are drawn: Ga and O)", "what_changes": "the etchant", "here": "HF"}, {"series": "A molecule parts over two of the surface's atoms (the etchant: HF; the proton's relay: none; the atoms to which its halves are drawn: a cation and O)", "what_changes": "the surface and its site", "here": "bare amorphous InGaZnO₄; Ga and O"}, {"series": "A molecule parts over two of the surface's atoms (the etchant: HF; the proton's relay: none; the surface: bare amorphous InGaZnO₄; the atoms to which its halves are drawn: Ga and O; the earlier steps' gas: HF)", "what_changes": "the number of earlier steps on that atom", "here": "0"}], "method": {"slab": "The slab was cut from a glass that the learned potential PET-MAD-S 1.6 quenched from the melt, and that r²SCAN+rVV10 relaxed to zero stress. Its lower part is held, and carries three split water molecules. That potential placed the water, and annealed the slab, and r²SCAN+rVV10 then chose among several forms. For this record DFT relaxed all but the 49 held atoms of the slab's 93 (Ga₁₂In₁₂Zn₁₂H₆O₅₁), in a periodic cell of 10.83 by 10.76 Å at 88° (1.16 nm²) that is 27.5 Å high.", "dft": "Plane-wave PAW DFT, with a cutoff of 570 eV (around which the plane waves fade out), the Γ point alone, Gaussian smearing of 0.01 eV and a dipole correction. Each gas is one molecule in a box, at the same cutoff. Structures were converged on r²SCAN+rVV10's own forces, to 0.03 eV/Å unless a doubt says otherwise, by our optimiser, in which a learned potential only chooses the next point. Each energy is then a single point with a search for lower electronic states, magnetic ones included. The values in HSE06-D3(BJ), rev-vdW-DF2, RPBE and ωB97M-V are such single points on r²SCAN+rVV10's structures, and not those methods' own minima or saddles. RPBE has no dispersion term, so can put a state that dispersion binds, as it does a large adsorbed molecule, far too high.", "search": "Paths were searched with the potential PET-MAD (PET-MAD-S 1.6, learned from r²SCAN without spin), with D3(BJ) added. From 16 choices of reacting atoms it relaxed 112 poses with the bonds half made, tried to climb from 21 of them to saddles, and drove the bonds from 10 other starts, and found 12 paths, repeats included. The choices were of these sorts: over two bonded atoms; over two atoms that aren't bonded. One of the lowest paths was then tried in DFT. A lower path, or another reaction altogether, may exist. Any barrier between the gas and the path's start wasn't searched for in DFT. Beside those counts, a second search from 40 new starts, with another learned potential, offered DFT two further paths. DFT also relaxed an adsorbed form that an earlier search had met on this surface, for this step or another. That gave the adsorbed complex.", "zero_point_terms": "They are harmonic, from the vibrations of 8 atoms at and around the reacting bonds, with all the others held."}, "known_errors": ["This sort of step hasn't been checked against measurements. Where 17 saddles from the same search were set against experiments, mostly for small molecules on silicon and metals, r²SCAN+rVV10's energy from the gas was off by 0.38 eV on average (70% of their mean size), and too low in 16.", "In a random 44 steps with a whole barrier, a harder search from another seed moved that by a mean 0.04 eV (3%), and lowered no highest saddle by over 0.05 eV, but in two it found only a barrier 0.3 or 0.5 eV (5 or 48%) higher. Of eight with a partial or stray path, it lowered one by 1.05 eV (75% of those barriers' mean). Of 11 with no barrier, it gave a saddle in one. ", "Energies are electronic ones, extrapolated to no smearing, with no zero-point, thermal or entropy terms and no spin–orbit coupling. They hold for this slab and coverage, and the slab's size wasn't varied for this case."], "doubts": ["This is one patch of 1.2 nm² of one glass, whose sites differ from each other and from other patches'."], "reacting_bonds": {"mechanism_searched": "The molecule's F is drawn towards Ga, but may end elsewhere. Its H is drawn towards O, but may end elsewhere.", "site_and_mechanism": "over two bonded atoms", "bonds_to_break": ["F94–H95"], "pairs_that_the_search_drew_together": ["Ga83–F94", "O66–H95"]}, "outcome": "No barrier was found along this path. DFT followed it downhill to the reacted state. It starts 0.24 eV below the reactants apart, with the gas's nearest atom 2.4 Å from one of the surface's. The gas can also stay whole, as the adsorbed complex, and the barrier from that is unknown.", "values": [{"quantity": "barrier from the path's start to its end", "definition": "No saddle was found, in r²SCAN+rVV10. The other methods didn't test that.", "eV": {"r²SCAN+rVV10": 0.0}}, {"quantity": "adsorption energy", "definition": "The energy of the adsorbed complex less that of the reactants apart. It's negative where the gas binds, before it reacts. Only places near the reacting sites were searched.", "eV": {"r²SCAN+rVV10": -0.87, "HSE06-D3(BJ)": -0.75, "rev-vdW-DF2": -0.71, "RPBE": -0.36, "ωB97M-V": -0.79}, "agreement": "The slab's 4 methods with dispersion agree on the sign, and span 0.16 eV, or 18% of r²SCAN+rVV10's value. RPBE, without dispersion, has the same sign as r²SCAN+rVV10.", "zero_point_term_to_add_eV": {"r²SCAN+rVV10": 0.06}}, {"quantity": "reaction energy", "definition": "The energy of the path's end less that of the reactants apart. It's negative where the step releases energy. The product is the minimum in which this path ends, and may not be the lowest.", "eV": {"r²SCAN+rVV10": -1.83, "HSE06-D3(BJ)": -1.69, "rev-vdW-DF2": -1.5, "RPBE": -1.13, "ωB97M-V": -1.78}, "agreement": "The slab's 4 methods with dispersion agree on the sign, and span 0.33 eV, or 18% of r²SCAN+rVV10's value. RPBE, without dispersion, has the same sign as r²SCAN+rVV10.", "zero_point_term_to_add_eV": {"r²SCAN+rVV10": 0.1}}, {"quantity": "reaction energy to the lowest product found", "definition": "The energy of the same bond's splitting, to the lowest product of a separate search over sites and conformers, which a learned potential proposed and DFT relaxed. No path to that product was calculated. This case's series take this value. Its route or site: over two bonded atoms. In it O82 is bonded to H95, Ga84 and In63; Ga84 is bonded to O69, O72, O82, O79 and F94; F94 is bonded to Zn73, In31 and Ga84; H95 is bonded to O82. The lowest product also has In64–O72 formed, which its energy includes. r²SCAN+rVV10 chose that product, and in RPBE the record's other one is lower.", "eV": {"r²SCAN+rVV10": -1.96, "HSE06-D3(BJ)": -1.66, "rev-vdW-DF2": -1.49, "RPBE": -0.81, "ωB97M-V": -1.89}, "agreement": "The slab's 4 methods with dispersion agree on the sign, and span 0.47 eV, or 24% of r²SCAN+rVV10's value. RPBE, without dispersion, has the same sign as r²SCAN+rVV10."}], "states": {"about": "All of these are r²SCAN+rVV10's, unless a key names another method. An atom's number is its place in the cell, and a bonded neighbour is any atom within about 1.3 times the sum of the covalent radii, which at a saddle can be a mere contact. Energies count from the surface before the step, with any arriving gas far away. Stiff vibrations are the harmonic ones above 1300 cm⁻¹, of the atoms around the reacting bonds alone. A slab's gap and edges are those of the whole thin slab at its k-points, surface states and underside included, so they aren't the material's own. Where a molecule has no bound empty level, its LUMO is a state of its box. The dipole is the whole cell's, and is positive where its positive end is on top.", "in_order": [{"state": "the surface before the step", "is": "a minimum", "bonded_neighbours_Å": {"O66": "Ga81 1.82, Ga83 1.82", "Ga83": "O66 1.82, O71 1.83, O78 1.86, O67 1.95"}, "bader_charges_e": {"O66": -1.22, "Ga83": 1.89}, "gap_eV": {"r²SCAN+rVV10": 1.96, "HSE06-D3(BJ)": 3.04}, "band_edges_from_the_vacuum_eV": {"r²SCAN+rVV10": {"highest_filled": -7.24, "lowest_empty": -5.28}, "HSE06-D3(BJ)": {"highest_filled": -8.02, "lowest_empty": -4.99}}, "dipole_e_Å": -1.18}, {"state": "the arriving gas", "is": "a molecule of HF", "lengths_Å": {"F94–H95": 0.92}, "stiff_vibrations_per_cm": [4095], "bonded_neighbours_Å": {"F94": "H95 0.92", "H95": "F94 0.92"}, "bader_charges_e": {"F94": -0.72, "H95": 0.72}, "homo_lumo_gap_eV": {"r²SCAN+rVV10": 9.73, "HSE06-D3(BJ)": 10.74}}, {"state": "the adsorbed complex", "is": "a minimum off the path, the lowest that was found with the gas whole, which may lie at another site", "energy_eV": -0.87, "lengths_Å": {"F94–H95": 1.0, "F94–Zn62": 2.15, "H95–O74": 1.55}, "stiff_vibrations_per_cm": [2673], "bonded_neighbours_Å": {"Zn62": "O71 1.90, O80 1.95, O74 1.96, F94 2.15", "O74": "Ga70 1.86, Zn62 1.96, In64 2.19", "F94": "H95 1.00, Zn62 2.15", "H95": "F94 1.00"}, "bader_charges_e": {"Zn62": 1.32, "O74": -1.3, "F94": -0.76, "H95": 0.73, "sum over the atoms from the gas": -0.04}, "gap_eV": {"r²SCAN+rVV10": 2.03, "HSE06-D3(BJ)": 3.13}, "dipole_e_Å": -1.27, "other_bonds_since_the_reactants": "Zn62–F94 formed"}, {"state": "the path's start", "is": "no minimum, but the point from which DFT's free relaxation began, as the potential's search placed it", "energy_eV": -0.24, "lengths_Å": {"F94–H95": 0.93, "Ga83–F94": 4.41, "O66–H95": 2.4}}, {"state": "the path's end", "is": "a minimum", "energy_eV": -1.83, "lengths_Å": {"F94–H95": 2.8, "Ga83–F94": 1.81, "O66–H95": 0.96}, "stiff_vibrations_per_cm": [3838], "bonded_neighbours_Å": {"O66": "H95 0.96, Ga81 1.87, Ga83 2.04", "Ga83": "F94 1.81, O71 1.85, O78 1.87, O67 2.02, O66 2.04", "F94": "Ga83 1.81", "H95": "O66 0.96"}, "bader_charges_e": {"O66": -1.27, "Ga83": 2.02, "F94": -0.77, "H95": 0.62, "sum over the atoms from the gas": -0.15}, "gap_eV": {"r²SCAN+rVV10": 2.0, "HSE06-D3(BJ)": 3.14}, "dipole_e_Å": -0.87}]}, "structures": {"about": "Positions in Å of the reacting groups and the atoms that hold them, with the vacuum along +z. The minima and saddles are r²SCAN+rVV10's. The slab is periodic in its plane, so two bonded atoms may be printed a cell apart.", "the path's start": "O66 7.40 7.90 17.04; O67 8.31 7.82 14.59; O71 7.45 10.63 15.22; O78 5.77 8.38 14.26; Ga81 8.57 6.82 16.14; Ga83 7.01 8.89 15.55; F94 6.30 9.14 19.90; H95 6.68 8.65 19.21", "the path's end": "O66 7.34 7.70 17.02; O67 8.15 7.93 14.69; O71 7.38 10.61 15.20; O78 5.70 8.33 14.10; Ga81 8.55 6.73 15.97; Ga83 6.65 8.95 15.57; F94 5.14 9.30 16.50; H95 6.80 7.44 17.77"}, "run_times": ["search for the step's paths with the learned potential PET-MAD and D3(BJ) (95 atoms): 1,983 s on 16 vCPUs (AMD EPYC).", "starts for a second search with the learned potential PET-MAD and D3(BJ) (95 atoms): 315 s on 8 vCPUs (AMD EPYC).", "searches for saddles and their ends with a learned potential, and not DFT (95 atoms): 38 s on one shared H100.", "single points on a second search's paths with the learned potential PET-MAD and D3(BJ) (95 atoms): 83 s on 4 vCPUs (AMD EPYC).", "r²SCAN+rVV10 relaxation, with the learned potential PET-MAD choosing the steps, 8 runs (93 to 95 atoms): 42 to 208 s each on 16 vCPUs (AMD EPYC, AMD EPYC 9755, Intel Xeon).", "r²SCAN+rVV10 single point, with a search for lower electronic states, 10 runs (93 to 95 atoms): 47 to 83 s each on 16 vCPUs (AMD EPYC, Intel Xeon, Intel Xeon 6975P-C).", "r²SCAN+rVV10 relaxation of a molecule in the DFT code, with the learned potential PET-MAD choosing the steps (2 atoms): 11 s on 8 vCPUs (AMD EPYC).", "r²SCAN+rVV10 single point of a molecule in the DFT code, with a search for lower electronic states (2 atoms): 17 s on 8 vCPUs (AMD EPYC).", "r²SCAN+rVV10 search for saddles and their ends in the DFT code, with the learned potential PET-MAD choosing the steps (95 atoms): 270 s on 16 vCPUs (Intel Xeon).", "search for the lowest product with the learned potential PET-MAD and D3(BJ) (95 atoms): 346 s on 16 vCPUs (Intel Xeon).", "rev-vdW-DF2 single point, with a search for lower electronic states, 2 runs (93 to 95 atoms): 32 to 49 s each on 16 vCPUs (AMD EPYC).", "RPBE single point, with a search for lower electronic states, 2 runs (93 to 95 atoms): 34 to 49 s each on 16 vCPUs (Intel Xeon).", "HSE06-D3(BJ) single point, with a search for lower electronic states (95 atoms): 223 s on 16 vCPUs (Intel Xeon).", "ωB97M-V single point, with a search for lower electronic states (95 atoms): 731 s on 16 vCPUs (Intel Xeon).", "rev-vdW-DF2 single point of a molecule in the DFT code, with a search for lower electronic states (2 atoms): 9 s on 8 vCPUs (AMD EPYC).", "RPBE single point of a molecule in the DFT code, with a search for lower electronic states (2 atoms): 6 s on 8 vCPUs (AMD EPYC).", "HSE06-D3(BJ) single point of a molecule in the DFT code, with a search for lower electronic states (2 atoms): 12 s on 8 vCPUs (AMD EPYC).", "ωB97M-V single point of a molecule in the DFT code, with a search for lower electronic states (2 atoms): 30 s on 8 vCPUs (AMD EPYC).", "HSE06-D3(BJ) single point, with a search for lower electronic states (93 atoms): 13 s on one H200.", "ωB97M-V single point, with a search for lower electronic states (93 atoms): 21 s on one H200.", "rev-vdW-DF2 single points on 2 structures in the DFT code, with a search for lower electronic states (95 atoms): 148 s on 16 vCPUs (AMD EPYC 9755).", "RPBE single points on 2 structures in the DFT code, with a search for lower electronic states (95 atoms): 100 s on 16 vCPUs (AMD EPYC 9755).", "HSE06-D3(BJ) single points on 2 structures in the DFT code, with a search for lower electronic states (95 atoms): 29 s on one H100.", "ωB97M-V single points on 2 structures in the DFT code, with a search for lower electronic states (95 atoms): 62 s on one H100.", "r²SCAN+rVV10 force constants by finite differences in the DFT code, 3 runs (93 to 95 atoms): 356 to 727 s each on 16 vCPUs (AMD EPYC, AMD EPYC 9755, Intel Xeon).", "r²SCAN+rVV10 force constants by finite differences in the DFT code (2 atoms): 25 s on 8 vCPUs (AMD EPYC)."]}